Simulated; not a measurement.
{"formula": "Sn2AsSe", "space_group": "I4_1/amd", "property": "electric field gradients and quadrupole couplings", "method": {"name": "r²SCAN+rVV10", "program": "dft", "known_error": "In our tests on 74 crystals, 83 quadrupole couplings of various elements lay typically 10% from the measured ones, and within 25% four times in five, though small ones can be far off."}, "notes": ["The gradients are for atoms at rest. Vzz is the tensor's principal value of largest size. A coupling is the size of eQVzz/h, for the isotope's tabulated quadrupole moment Q (Stone, IAEA, INDC(NDS)-0833, 2021).", "Spin–orbit coupling is left out, which can move the gradients at and beside Sn. In our tests it moved some heavy elements' by next to nothing, and Bi's in Bi₂Se₃ by over half."], "caution": "Some of these results are doubtful; see the notes after them.", "structure": {"origin_choice": 2, "cell": {"a": 5.792, "c": 11.935}, "sites": [["Sn", "8e", 0, 0.25, 0.1142], ["As", "4a", 0, 0.75, 0.125], ["Se", "4b", 0, 0.25, 0.375]], "relaxed_in": "r²SCAN+rVV10", "starting_structure": "a calculated one from the Alexandria database"}, "values": {"sites": {"Sn": {"Vzz_1e21_V_per_m2": -9.34, "asymmetry": 0.53}, "As": {"Vzz_1e21_V_per_m2": -6.03, "asymmetry": 0.0, "Vzz_axis": "along c (towards a neighbouring Sn)", "isotope": "75As", "quadrupole_coupling_size_MHz": 45.3, "highest_NQR_line_MHz": 22.7}, "Se": {"Vzz_1e21_V_per_m2": -7.02, "asymmetry": 0.0}}}, "ground_state": {"method": "r²SCAN+rVV10", "program": "dft", "energy_above_hull_meV_per_atom": 49, "magnetic_order": "none"}, "notes_on_the_results": {"notes": ["At As, a coarser mesh of k-points changes the gradient by 9%.", "By Löwdin's projections, As's p orbital along the axis of Vzz holds 1.25 electrons, and the two across it 1.18 each on average. These counts move charge from anions to cations, so they compare only between sites with like neighbours, and to about 0.03 electron. In our tests an imbalance of under 0.2 electron followed the gradient poorly.", "At Sn and Se, a coarser mesh of k-points may change the gradient by up to a quarter, or by 0.04 × 10²¹ V/m² where it is small."]}, "run_times": {"this_property": ["r²SCAN+rVV10 single point with electric field gradients, 2 runs (8 atoms): 11 s (972 k-points) and 12 s (2,025 k-points) on 16 vCPUs (AMD EPYC).", "r²SCAN+rVV10 single point (8 atoms, 432 k-points): 22 s on 4 vCPUs (AMD EPYC).", "Together these used 7.6 vCPU-minutes."]}}